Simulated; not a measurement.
{"formula": "Na3P3O6N3H3·H2O", "space_group": "C2", "property": "band gap under pressure", "method": {"name": "r²SCAN, from cells of slightly less and more volume with the shape and atoms relaxed, at 0 K", "program": "dft", "known_error": "In our tests of r²SCAN on nine mostly stiff crystals without moments, the gap's dE/d ln V was on average 1.0 eV from the measured one and its dE/dP 7 meV per GPa, though a soft crystal's error per GPa can be many times that."}, "notes": ["The remaining notes are on the crystal's structure and ground state.", "The gap in r²SCAN is typically 20 to 30% too narrow, by our tests."], "structure": {"cell": {"a": 9.814, "b": 12.214, "c": 7.627, "beta": 104.12}, "sites": [["Na", "2a", 0, 0, 0], ["Na", "2a", 0, 0.3001, 0], ["Na", "4c", 0.12, 0.1569, 0.3839], ["Na", "4c", 0.2244, 0.4468, 0.4306], ["P", "4c", 0.1386, 0.5338, 0.8076], ["P", "4c", 0.1451, 0.7758, 0.8291], ["P", "4c", 0.2293, 0.1463, 0.8431], ["O", "2b", 0, 0.3017, 0.5], ["O", "2b", 0, 0.9911, 0.5], ["O", "4c", 0.0186, 0.4523, 0.7657], ["O", "4c", 0.032, 0.8619, 0.792], ["O", "4c", 0.0787, 0.1488, 0.8541], ["O", "4c", 0.224, 0.2937, 0.2368], ["O", "4c", 0.2355, 0.6353, 0.3368], ["O", "4c", 0.2363, 0.0143, 0.2687], ["N", "4c", 0.0708, 0.6575, 0.7418], ["N", "4c", 0.192, 0.7593, 0.0551], ["N", "4c", 0.1916, 0.5385, 0.0345], ["H", "4c", 0.0101, 0.9427, 0.6059], ["H", "4c", 0.0226, 0.3506, 0.6052], ["H", "4c", 0.0368, 0.6585, 0.2972], ["H", "4c", 0.1246, 0.7958, 0.1207], ["H", "4c", 0.1168, 0.507, 0.0929]], "relaxed_in": "r²SCAN", "starting_structure": "a measured one from the Crystallography Open Database"}, "values": {"gap_slope_with_pressure_meV_per_GPa": 93.9, "gap_slope_with_log_volume_eV": -3.78, "least_direct_gap_slope_with_log_volume_eV": -4.15, "hydrostatic_bulk_modulus_GPa": 40.2}, "ground_state": {"method": "r²SCAN", "program": "dft", "energy_above_hull_meV_per_atom": 27, "band_gap_eV": 5.51, "magnetic_order": "none"}, "notes_on_the_results": {"notes": ["With 2% less and more volume (steps of 0.02 in ln V), and the shape and atoms relaxed, the pressure changes by +0.86 and −0.75 GPa, which is a bulk modulus of 40.2 GPa. Each 1% of volume changes a by 0.31%, b by 0.40% and c by 0.31%, and the angles too.", "The r²SCAN gap changes by +77 meV when squeezed and by −74 meV when stretched, so dE/d ln V is −3.78 eV and dE/dP is 93.9 meV per GPa.", "The least direct gap changes by +84 meV when squeezed and by −82 meV when stretched, so its dE/d ln V is −4.15 eV and its dE/dP is 103.2 meV per GPa."]}, "run_times": {"this_property": ["r²SCAN relaxation in a fixed cell, 7 runs (42 atoms, 96 k-points): from 49 s (6 steps) to 1.9 min (4 steps) on 16 vCPUs, summing to 9.6 min.", "r²SCAN single point with band energies, 3 runs (42 atoms, 3×3×3 k-mesh, bands at 35 k-points): 10 to 12 s each on 16 vCPUs (AMD EPYC), summing to 32 s.", "Together these used 2.7 vCPU-hours."]}}